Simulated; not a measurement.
{"material": "amorphous SiO₂/largely crystalline HfO₂ with an oxide layer of La", "family": "dipole layers between amorphous silica and largely crystalline hafnia", "design": {"dopant": "La", "codopant": null, "share": 50}, "added_cations_1e14_per_cm2": {"La": 7.26}, "method": "Learned potentials made this structure. NEP89 quenched the two films, and PET-MAD relaxed them, and then, with every mass set to 25 u, melted the middle of the stack at 5000 K, held it at 3200 K for 4.5 ps, cooled it to 1400 K in 9 ps and then to 100 K, and relaxed it. r²SCAN at 500 eV (PAW, Γ point, dipole correction) then relaxed it for up to 12 steps, towards 0.12 eV/Å. Atoms tagged 0 stayed where the potentials put them, and those tagged 2 moved as one body. The undoped stacks' and crystalline oxides' values were calculated beforehand in the DFT code, with the same PAW files. A threshold shift is the vacuum step of a blank, which is the same stack with a layer of HfO₂, less this stack's.", "check_against_measurements": "This method missed its check: for six elements, differences between mean shifts were 0.32 V off, where 0.25 was allowed and predicting no change gives 0.44. That supports a large change's direction, and not its size. The other quantities are unchecked.", "limits": "There is no silicon channel, gate metal or fixed charge, and the layer was put at the interface by hand. The potentials have no explicit long-range electrostatics. PET-MAD's energies favour large dipoles more than r²SCAN's do, so it probably exaggerates differences between layers. The slab's free faces can set its gap. The melt's height is fixed by an assumed volume for each oxide, which the added thickness mostly repeats.", "note": "This is one small glass. Its step scatters from glass to glass by 0.6 to 1.2 V, depending on the layer, so only the mean of many is a prediction. A state's shares are as the DFT code divides it among the atoms, and another division would give other shares.", "zero_of_the_shifts": "The blank only adds HfO₂ to HfO₂, which should shift nothing, yet its vacuum step lies 0.26 ± 0.05 V from that of the stack with no layer, for an unknown cause. So the zero of these shifts is unsure by about that much, and those from the blank were mostly more negative than the measured ones.", "threshold_shift_of_all_cells_V": {"mean": -0.573, "standard_error": 0.06, "cells": 127, "mean_from_the_stack_with_no_layer": -0.309}, "r2SCAN": {"vacuum_step_hafnia_less_silica_eV": -1.25, "slab_gap_eV": 4.265, "highest_filled_state_shares": {"O": 0.93, "Si": 0.0, "Hf": 0.02, "La": 0.04}, "lowest_empty_state_shares": {"O": 0.39, "Si": 0.0, "Hf": 0.6, "La": 0.0}, "threshold_shift_V": -0.39, "largest_force_left_eV_per_angstrom": 0.056, "dopants": {"La": {"effective_coordination_number": 5.73, "oxygen_bond_angstrom": 2.441, "share_of_its_oxygens_on_Si": 0.27, "share_of_its_oxygens_on_Hf": 0.67}}, "Si_O_Si_bridges": 44, "oxygens_on_one_Si": 8, "O_O_bonds": 0}, "HSE06_on_that_structure": {"vacuum_step_hafnia_less_silica_eV": -1.364, "slab_gap_eV": 5.256}, "structure_from_the_learned_potentials": {"cell_angstrom": [10.5, 10.5, 29.0], "elements": "O O Si O Si O Si O O O O Si O Si O O Si O O O O O O Si O O O O Si O O O Si Si Si O O Si O O Si O Si O O Si Si O O Si O Si Si O Si Si O O O O O O O O O O O Si O O Si Si O O Hf Hf O O O Hf Hf O O O O Hf Hf O Hf O Hf Hf O O O O O O O Hf Hf O O O O O O O O O Hf Hf O O O Hf Hf O O Hf O Hf O O O O Hf O Hf Hf O Hf Hf O O O O O Hf O Hf O O O O O O O O O O La O O La O La La La O O La La La", "tags": "00001100111011010101000000110000100001011011001110101111010001100100101011122122111212212221211121221111211112211212122221222111222112221212122111111111111111111111", "positions_angstrom": [[2.664, 7.051, 7.249], [5.564, 3.476, 7.72], [6.219, 0.589, 6.75], [2.446, 10.055, 8.66], [5.15, 4.157, 11.612], [8.085, 9.744, 9.778], [6.163, 3.412, 6.22], [1.375, 8.033, 5.216], [2.345, 8.947, 17.753], [6.706, 6.693, 9.842], [9.448, 10.485, 12.095], [8.824, 4.387, 7.038], [5.069, 5.819, 11.64], [5.303, 10.087, 11.626], [7.292, 1.156, 7.862], [0.872, 5.58, 10.311], [5.41, 6.345, 5.726], [4.069, 7.131, 9.577], [6.736, 7.254, 5.417], [0.119, 0.023, 9.667], [0.376, 8.959, 7.468], [8.032, 5.595, 7.718], [9.531, 3.603, 8.278], [0.558, 3.048, 8.3], [3.46, 4.846, 8.298], [6.916, 9.828, 6.016], [6.646, 3.791, 12.099], [5.805, 0.446, 10.266], [0.179, 8.973, 5.869], [4.008, 6.889, 5.032], [3.392, 2.081, 8.32], [5.607, 4.732, 5.402], [0.582, 4.143, 11.025], [7.649, 8.38, 6.208], [3.836, 6.4, 8.176], [9.908, 4.815, 5.897], [5.872, 1.86, 5.753], [9.283, 0.114, 10.525], [5.21, 6.528, 7.325], [1.031, 8.15, 9.956], [2.618, 3.377, 13.298], [7.77, 8.082, 7.818], [5.321, 7.048, 10.606], [9.27, 6.921, 9.604], [9.162, 8.438, 5.57], [3.307, 0.58, 7.698], [7.924, 6.813, 8.774], [2.518, 3.986, 14.772], [9.603, 4.028, 11.636], [0.934, 4.253, 5.792], [1.639, 4.073, 12.238], [4.21, 3.451, 8.584], [7.224, 0.619, 9.441], [3.784, 10.476, 12.085], [0.994, 9.383, 8.908], [2.835, 0.302, 13.38], [0.987, 2.714, 5.17], [4.694, 3.552, 10.159], [1.383, 4.032, 7.321], [1.86, 5.415, 5.158], [4.829, 0.07, 7.446], [0.988, 3.041, 9.855], [8.335, 1.522, 10.302], [2.594, 0.757, 6.243], [7.766, 3.491, 6.238], [6.247, 10.407, 12.882], [0.278, 0.039, 5.363], [2.464, 6.873, 5.629], [5.376, 8.472, 11.363], [0.528, 1.597, 7.552], [0.074, 6.962, 10.555], [1.073, 1.298, 6.022], [4.917, 3.52, 20.256], [4.943, 6.98, 20.275], [8.995, 5.06, 19.856], [2.527, 8.734, 23.547], [1.057, 8.737, 22.154], [7.736, 1.468, 18.01], [9.028, 8.745, 21.946], [2.529, 1.732, 23.546], [8.974, 8.919, 19.838], [10.263, 0.042, 20.268], [7.82, 3.383, 19.97], [1.382, 10.485, 23.968], [10.115, 4.817, 18.175], [2.528, 5.23, 23.544], [10.445, 3.483, 22.431], [3.743, 7.801, 15.229], [7.782, 5.235, 23.531], [3.826, 6.982, 23.917], [5.191, 6.984, 22.441], [3.642, 1.758, 19.883], [3.825, 10.483, 23.922], [10.374, 1.798, 18.264], [10.168, 9.038, 18.244], [7.454, 8.603, 18.523], [9.028, 1.734, 21.949], [10.331, 3.424, 20.308], [1.06, 5.232, 22.148], [5.189, 10.484, 22.444], [3.547, 5.296, 19.802], [8.415, 10.497, 14.747], [4.97, 10.486, 20.317], [2.452, 0.016, 19.862], [3.774, 8.738, 21.961], [4.907, 8.808, 18.365], [9.837, 6.995, 20.163], [2.433, 3.486, 20.075], [5.721, 0.102, 16.544], [6.303, 8.735, 22.148], [5.192, 3.483, 22.441], [1.116, 3.451, 18.598], [2.395, 7.019, 19.754], [6.306, 1.732, 22.154], [4.765, 5.409, 18.196], [10.447, 6.984, 22.43], [3.523, 8.731, 19.789], [9.078, 6.987, 23.899], [6.635, 10.482, 23.966], [7.78, 8.735, 23.533], [9.031, 5.236, 21.946], [6.056, 7.081, 18.307], [1.381, 3.484, 23.968], [9.077, 10.487, 23.91], [3.778, 1.731, 21.96], [2.273, 4.994, 17.911], [4.198, 1.456, 16.499], [7.849, 7.414, 13.989], [7.783, 1.733, 23.537], [10.443, 10.487, 22.434], [3.826, 3.48, 23.917], [6.28, 10.411, 18.609], [1.06, 0.022, 18.304], [6.306, 5.235, 22.147], [6.636, 3.488, 23.962], [1.384, 6.981, 23.962], [6.01, 6.854, 16.368], [9.076, 3.486, 23.902], [2.205, 9.019, 15.61], [3.777, 5.23, 21.961], [8.896, 1.695, 19.789], [1.059, 1.735, 22.152], [6.637, 6.986, 23.961], [7.465, 5.743, 18.819], [5.015, 1.602, 18.413], [0.91, 0.156, 16.279], [2.532, 1.856, 17.927], [4.971, 3.172, 16.176], [1.718, 9.66, 13.65], [10.057, 7.089, 12.078], [8.575, 3.143, 14.451], [9.285, 1.521, 16.029], [2.24, 1.787, 13.243], [4.155, 3.593, 12.765], [0.746, 6.95, 17.909], [0.762, 7.705, 15.629], [3.869, 5.45, 15.925], [8.355, 5.278, 13.066], [7.811, 1.737, 12.845], [7.704, 0.053, 20.121], [3.622, 0.269, 14.858], [9.754, 8.753, 13.787], [6.078, 8.763, 14.926], [6.336, 3.596, 18.227]]}, "structure_after_r2SCAN": {"cell_angstrom": [10.5, 10.5, 29.0], "elements": "O O Si O Si O Si O O O O Si O Si O O Si O O O O O O Si O O O O Si O O O Si Si Si O O Si O O Si O Si O O Si Si O O Si O Si Si O Si Si O O O O O O O O O O O Si O O Si Si O O Hf Hf O O O Hf Hf O O O O Hf Hf O Hf O Hf Hf O O O O O O O Hf Hf O O O O O O O O O Hf Hf O O O Hf Hf O O Hf O Hf O O O O Hf O Hf Hf O Hf Hf O O O O O Hf O Hf O O O O O O O O O O La O O La O La La La O O La La La", "tags": "00001100111011010101000000110000100001011011001110101111010001100100101011122122111212212221211121221111211112211212122221222111222112221212122111111111111111111111", "positions_angstrom": [[2.664, 7.051, 7.249], [5.564, 3.476, 7.72], [6.219, 0.589, 6.75], [2.446, 10.055, 8.66], [5.274, 4.212, 11.556], [8.154, 9.759, 9.765], [6.163, 3.412, 6.22], [1.375, 8.033, 5.216], [2.829, 9.119, 17.472], [6.686, 6.71, 9.811], [9.575, 10.556, 12.037], [8.824, 4.387, 7.038], [5.094, 5.868, 11.634], [5.401, 10.171, 11.5], [7.292, 1.156, 7.862], [0.851, 5.506, 10.106], [5.41, 6.345, 5.726], [4.06, 7.15, 9.572], [6.736, 7.254, 5.417], [0.179, 0.024, 9.634], [0.376, 8.959, 7.468], [8.032, 5.595, 7.718], [9.531, 3.603, 8.278], [0.558, 3.048, 8.3], [3.46, 4.846, 8.298], [6.916, 9.828, 6.016], [6.804, 3.901, 11.97], [5.862, 0.479, 10.129], [0.179, 8.973, 5.869], [4.008, 6.889, 5.032], [3.392, 2.081, 8.32], [5.607, 4.732, 5.402], [0.736, 4.125, 10.968], [7.649, 8.38, 6.208], [3.836, 6.4, 8.176], [9.908, 4.815, 5.897], [5.872, 1.86, 5.753], [9.354, 0.145, 10.48], [5.21, 6.528, 7.325], [1.071, 8.11, 9.891], [2.78, 3.51, 13.195], [7.77, 8.082, 7.818], [5.321, 7.096, 10.59], [9.24, 6.93, 9.652], [9.162, 8.438, 5.57], [3.307, 0.58, 7.698], [7.923, 6.814, 8.772], [2.676, 4.134, 14.659], [9.833, 3.909, 11.712], [0.934, 4.253, 5.792], [1.935, 4.256, 12.047], [4.21, 3.451, 8.584], [7.304, 0.627, 9.403], [3.918, 10.708, 11.87], [1.018, 9.368, 8.887], [3.012, 0.504, 13.185], [0.987, 2.714, 5.17], [4.744, 3.581, 10.145], [1.383, 4.032, 7.321], [1.86, 5.415, 5.158], [4.829, 0.07, 7.446], [1.058, 2.979, 9.829], [8.418, 1.549, 10.231], [2.594, 0.757, 6.243], [7.766, 3.491, 6.238], [6.401, 10.52, 12.703], [0.278, 0.039, 5.363], [2.464, 6.873, 5.629], [5.406, 8.538, 11.318], [0.528, 1.597, 7.552], [0.138, 6.905, 10.462], [1.073, 1.298, 6.022], [5.443, 3.708, 19.906], [5.488, 7.167, 19.919], [9.492, 5.241, 19.501], [3.079, 8.923, 23.189], [1.608, 8.926, 21.795], [8.225, 1.638, 17.678], [9.579, 8.934, 21.588], [3.08, 1.922, 23.188], [9.457, 9.101, 19.485], [10.783, 0.224, 19.92], [8.332, 3.566, 19.604], [1.933, 10.675, 23.61], [10.615, 4.995, 17.835], [3.08, 5.42, 23.186], [10.996, 3.673, 22.073], [4.164, 7.969, 14.931], [8.333, 5.425, 23.173], [4.378, 7.172, 23.559], [5.742, 7.174, 22.083], [4.155, 1.957, 19.542], [4.376, 10.673, 23.564], [10.868, 1.981, 17.938], [10.639, 9.228, 17.911], [7.933, 8.781, 18.178], [9.579, 1.924, 21.591], [10.852, 3.618, 19.958], [1.611, 5.422, 21.79], [5.74, 10.674, 22.086], [4.064, 5.461, 19.464], [8.707, 10.482, 14.619], [5.506, 10.666, 19.958], [2.984, 0.211, 19.54], [4.325, 8.928, 21.603], [5.404, 8.983, 17.986], [10.337, 7.178, 19.805], [2.94, 3.661, 19.734], [6.142, 0.325, 16.2], [6.855, 8.925, 21.79], [5.744, 3.673, 22.083], [1.618, 3.634, 18.249], [2.934, 7.204, 19.454], [6.857, 1.922, 21.796], [5.267, 5.563, 17.861], [10.998, 7.174, 22.072], [4.047, 8.918, 19.44], [9.63, 7.177, 23.541], [7.187, 10.672, 23.608], [8.332, 8.925, 23.175], [9.583, 5.426, 21.588], [6.548, 7.239, 17.973], [1.932, 3.674, 23.61], [9.628, 10.677, 23.551], [4.329, 1.921, 21.602], [2.781, 5.194, 17.618], [4.63, 1.658, 16.177], [8.2, 7.509, 13.81], [8.334, 1.923, 23.179], [10.994, 10.677, 22.076], [4.377, 3.669, 23.559], [6.769, 10.593, 18.26], [1.548, 0.198, 18.02], [6.857, 5.425, 21.789], [7.188, 3.677, 23.604], [1.935, 7.171, 23.604], [6.444, 6.958, 16.049], [9.628, 3.675, 23.544], [2.634, 9.161, 15.354], [4.329, 5.42, 21.602], [9.4, 1.88, 19.451], [1.611, 1.925, 21.794], [7.189, 7.176, 23.602], [7.979, 5.92, 18.448], [5.505, 1.803, 18.065], [1.349, 0.299, 16.004], [3.009, 2.033, 17.594], [5.385, 3.378, 15.824], [1.984, 9.786, 13.439], [10.295, 6.992, 12.029], [8.745, 3.227, 14.384], [9.73, 1.57, 15.76], [2.296, 1.944, 13.1], [4.36, 3.603, 12.757], [1.245, 7.119, 17.655], [1.218, 7.824, 15.391], [4.286, 5.625, 15.603], [8.576, 5.359, 13.018], [7.988, 1.849, 12.751], [8.212, 0.24, 19.775], [3.9, 0.491, 14.593], [10.12, 8.8, 13.633], [6.512, 8.935, 14.686], [6.854, 3.773, 17.833]]}, "run_times": ["melt and quench of 2 cells with the learned potential PET-MAD, 64 runs (164 atoms): 2,375 to 5,383 s each on 4 vCPUs (AMD EPYC, Intel Xeon).", "r²SCAN relaxation, 128 runs (164 atoms): 133 to 978 s each on 16 vCPUs (AMD EPYC, Intel Xeon).", "HSE06 single point, 4 runs (164 atoms): 462 to 799 s each on 16 vCPUs (AMD EPYC, Intel Xeon)."]}